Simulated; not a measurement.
{"material": "amorphous SiO₂/largely crystalline HfO₂ with an oxide layer of 75% Tm and 25% Po", "family": "dipole layers between amorphous silica and largely crystalline hafnia", "design": {"dopant": "Po", "codopant": "Tm", "share": 75}, "added_cations_1e14_per_cm2": {"Po": 1.81, "Tm": 5.44}, "method": "Learned potentials made this structure. NEP89 quenched the two films, and PET-MAD relaxed them, and then, with every mass set to 25 u, melted the middle of the stack at 5000 K, held it at 3200 K for 4.5 ps, cooled it to 1400 K in 9 ps and then to 100 K, and relaxed it. r²SCAN in our DFT code at 500 eV (PAW, Γ point, dipole correction) then relaxed it for up to 12 steps, towards 0.12 eV/Å. Atoms tagged 0 stayed where the potentials put them, and those tagged 2 moved as one body. The undoped stacks' and crystalline oxides' values were calculated beforehand in our DFT code, with the same PAW files. A threshold shift is the vacuum step of a blank, which is the same stack with a layer of HfO₂, less this stack's. The learned potential is poor for open 4f shells, so it melted Lu in place of Tm, and only the DFT relaxation tells the two apart. There Tm is trivalent, with its 4f electrons held in the core, so their levels are left out of the gap.", "check_against_measurements": "This method missed its check: for six elements, differences between mean shifts were 0.32 V off, where 0.25 was allowed and predicting no change gives 0.44. That supports a large change's direction, and not its size. The other quantities are unchecked. No measured shift was compared for Po. No measured shift was compared for Tm.", "limits": "There is no silicon channel, gate metal or fixed charge, and the layer was put at the interface by hand. The potentials have no explicit long-range electrostatics. PET-MAD's energies favour large dipoles more than r²SCAN's do, so it probably exaggerates differences between layers. The slab's free faces can set its gap. The melt's height is fixed by an assumed volume for each oxide, which the added thickness mostly repeats.", "note": "This is one small glass. Its step scatters from glass to glass by 0.6 to 1.2 V, depending on the layer, so only the mean of many is a prediction. A state's shares are as our DFT code divides it among the atoms, and another division would give other shares.", "caution": "Some of these results are doubtful; see the notes after them.", "zero_of_the_shifts": "The blank only adds HfO₂ to HfO₂, which should shift nothing, yet its vacuum step lies 0.26 ± 0.05 V from that of the stack with no layer, for an unknown cause. So the zero of these shifts is unsure by about that much, and those from the blank were mostly more negative than the measured ones.", "threshold_shift_of_all_cells_V": {"mean": -0.529, "standard_error": 0.073, "cells": 125, "mean_from_the_stack_with_no_layer": -0.262}, "r2SCAN": {"vacuum_step_hafnia_less_silica_eV": -0.561, "slab_gap_eV": 3.321, "highest_filled_state_shares": {"O": 0.96, "Si": 0.0, "Hf": 0.04, "Po": 0.0, "Tm": 0.0}, "lowest_empty_state_shares": {"O": 0.46, "Si": 0.03, "Hf": 0.01, "Po": 0.5, "Tm": 0.01}, "threshold_shift_V": -0.861, "largest_force_left_eV_per_angstrom": 0.259, "dopants": {"Po": {"effective_coordination_number": 3.58, "oxygen_bond_angstrom": 2.06, "share_of_its_oxygens_on_Si": 0.29, "share_of_its_oxygens_on_Hf": 0.29}, "Tm": {"effective_coordination_number": 5.59, "oxygen_bond_angstrom": 2.213, "share_of_its_oxygens_on_Si": 0.21, "share_of_its_oxygens_on_Hf": 0.72}}, "Si_O_Si_bridges": 44, "oxygens_on_one_Si": 8, "O_O_bonds": 0}, "structure_from_the_learned_potentials": {"cell_angstrom": [10.5, 10.5, 29.0], "elements": "O O Si O O O O O O Si Si O Si Si Si O O O Si O O O Si O O O Si Si O O Si O O O Si O Si O O Si O O O O O Si O Si O Si Si O O Si Si Si O O O O O Si O O O O Si Si O O O O Hf Hf O Hf O O Hf O Hf O O Hf Hf O Hf O Hf O O O O O O Hf O O O O O Hf O Hf O O Hf Hf O O Hf O O O O O O O O O Hf O O O O Hf O O Hf Hf Hf O O Hf O Hf Hf O O O O O Hf O O O O O Po Tm Tm Tm O O O O O O Tm Tm Tm O O O Po", "tags": "100001000111110101000100000111101001000111011101100111001001000100101010111212121111222121222211111122111121212122212122121122121111222222221122111111111111111111111", "positions_angstrom": [[5.1, 4.42, 10.076], [2.27, 1.735, 8.334], [4.449, 5.534, 6.136], [8.019, 7.15, 5.144], [8.524, 3.012, 6.368], [10.352, 5.3, 10.379], [5.318, 6.712, 5.395], [0.569, 9.319, 8.584], [6.514, 10.289, 7.634], [3.051, 0.807, 9.425], [2.847, 7.233, 11.979], [5.864, 8.483, 9.7], [0.142, 2.666, 13.143], [9.958, 0.26, 14.673], [6.81, 8.898, 8.451], [7.97, 3.282, 13.55], [5.598, 1.404, 5.771], [8.328, 9.06, 9.079], [6.651, 0.181, 6.036], [6.735, 7.722, 7.342], [9.37, 0.597, 7.787], [4.047, 1.07, 12.676], [8.494, 4.187, 7.481], [1.124, 5.967, 8.259], [9.398, 8.479, 6.835], [2.342, 7.92, 7.113], [1.857, 1.486, 6.746], [9.674, 3.819, 10.253], [4.535, 1.13, 10.055], [2.788, 4.044, 14.915], [7.233, 3.464, 12.148], [7.057, 4.287, 8.181], [3.465, 3.241, 11.745], [2.818, 5.676, 6.042], [5.484, 4.293, 8.526], [10.479, 3.007, 11.486], [4.62, 2.615, 6.269], [8.17, 0.663, 5.599], [8.886, 5.684, 7.065], [5.545, 8.587, 11.294], [9.331, 1.173, 15.958], [3.739, 5.822, 11.939], [1.88, 10.378, 6.514], [3.962, 8.37, 11.565], [8.155, 3.776, 10.828], [1.292, 5.823, 9.838], [4.791, 5.529, 7.732], [2.72, 1.834, 11.999], [6.414, 7.606, 12.242], [1.972, 9.331, 7.748], [1.638, 6.504, 6.793], [0.077, 3.744, 14.326], [9.865, 1.254, 13.386], [3.724, 4.582, 10.91], [9.27, 1.555, 6.464], [6.573, 7.714, 5.722], [1.792, 7.097, 10.71], [0.367, 1.914, 6.187], [4.869, 4.063, 5.536], [6.271, 2.218, 11.776], [4.868, 2.918, 7.87], [9.285, 6.987, 6.182], [3.149, 9.836, 8.74], [6.371, 4.869, 12.377], [9.59, 3.572, 8.509], [6.321, 9.27, 5.249], [5.266, 1.01, 11.516], [9.541, 9.507, 8.091], [2.13, 0.992, 10.773], [3.066, 2.214, 5.949], [2.449, 4.689, 9.94], [0.346, 6.641, 5.791], [4.868, 4.385, 19.694], [8.326, 4.498, 19.648], [10.073, 0.431, 20.151], [3.106, 0.737, 22.319], [6.612, 0.487, 20.255], [8.355, 9.828, 21.84], [6.533, 1.784, 18.636], [6.604, 7.423, 23.854], [1.372, 9.568, 19.682], [1.396, 0.471, 18.251], [1.349, 5.629, 18.238], [7.986, 9.862, 16.427], [10.105, 5.984, 22.33], [3.101, 4.61, 23.804], [8.359, 3.32, 23.427], [4.851, 5.756, 18.194], [4.857, 8.571, 23.424], [1.391, 3.065, 17.726], [1.357, 7.1, 22.038], [4.854, 1.855, 22.033], [4.856, 7.102, 22.036], [3.103, 9.861, 23.787], [4.523, 8.38, 17.994], [8.449, 9.561, 19.752], [6.468, 0.858, 16.123], [5.36, 3.574, 15.163], [1.5, 8.22, 17.951], [3.078, 8.379, 20.016], [10.104, 7.422, 23.853], [3.106, 5.984, 22.33], [0.145, 6.657, 16.18], [1.26, 4.27, 19.709], [8.68, 8.466, 17.776], [4.869, 2.912, 18.207], [6.604, 5.987, 22.327], [3.061, 1.728, 18.402], [10.109, 2.17, 23.847], [8.193, 0.427, 18.246], [8.356, 8.574, 23.425], [7.957, 3.032, 17.681], [8.36, 4.579, 21.847], [1.36, 1.854, 22.028], [1.351, 9.826, 21.84], [6.67, 3.229, 19.998], [6.608, 9.866, 23.796], [6.634, 6.155, 15.021], [4.861, 9.827, 21.841], [10.11, 4.612, 23.805], [4.828, 9.494, 19.814], [3.105, 2.167, 23.854], [6.613, 5.729, 20.153], [6.442, 8.661, 16.358], [4.851, 4.576, 21.848], [4.855, 3.32, 23.428], [8.434, 5.825, 18.117], [6.606, 4.613, 23.798], [3.095, 6.92, 18.482], [4.78, 9.837, 16.52], [10.177, 7.001, 18.203], [10.094, 5.73, 20.149], [8.354, 7.103, 22.036], [10.107, 0.735, 22.32], [6.605, 2.173, 23.85], [1.356, 8.57, 23.425], [6.605, 0.737, 22.322], [3.108, 7.42, 23.856], [10.105, 9.864, 23.795], [8.357, 1.854, 22.034], [3.0, 6.266, 16.27], [3.123, 0.463, 20.162], [1.358, 3.319, 23.426], [1.356, 4.575, 21.845], [1.749, 2.069, 13.24], [3.626, 8.995, 15.299], [10.158, 8.395, 19.812], [4.906, 0.382, 18.364], [7.543, 6.283, 13.298], [3.729, 2.184, 14.754], [7.492, 2.692, 15.597], [1.098, 4.721, 16.099], [3.123, 5.713, 20.169], [3.506, 1.118, 16.419], [9.997, 3.23, 19.644], [0.852, 10.078, 14.977], [3.0, 3.206, 19.851], [6.648, 8.494, 19.679], [10.109, 1.68, 18.182], [1.691, 8.198, 15.367], [6.609, 7.081, 18.096], [5.978, 10.099, 11.709], [8.797, 9.596, 14.636], [2.172, 7.358, 13.401], [4.308, 5.441, 14.869]]}, "structure_after_r2SCAN": {"cell_angstrom": [10.5, 10.5, 29.0], "elements": "O O Si O O O O O O Si Si O Si Si Si O O O Si O O O Si O O O Si Si O O Si O O O Si O Si O O Si O O O O O Si O Si O Si Si O O Si Si Si O O O O O Si O O O O Si Si O O O O Hf Hf O Hf O O Hf O Hf O O Hf Hf O Hf O Hf O O O O O O Hf O O O O O Hf O Hf O O Hf Hf O O Hf O O O O O O O O O Hf O O O O Hf O O Hf Hf Hf O O Hf O Hf Hf O O O O O Hf O O O O O Po Tm Tm Tm O O O O O O Tm Tm Tm O O O Po", "tags": "100001000111110101000100000111101001000111011101100111001001000100101010111212121111222121222211111122111121212122212122121122121111222222221122111111111111111111111", "positions_angstrom": [[5.062, 4.384, 10.069], [2.27, 1.735, 8.334], [4.449, 5.534, 6.136], [8.019, 7.15, 5.144], [8.524, 3.012, 6.368], [10.357, 5.339, 10.372], [5.318, 6.712, 5.395], [0.569, 9.319, 8.584], [6.514, 10.289, 7.634], [3.072, 0.808, 9.4], [2.825, 7.26, 11.828], [5.87, 8.481, 9.698], [0.119, 2.576, 12.832], [9.588, 0.223, 14.194], [6.81, 8.898, 8.451], [7.986, 3.5, 13.396], [5.598, 1.404, 5.771], [8.329, 9.056, 9.07], [6.651, 0.181, 6.036], [6.735, 7.722, 7.342], [9.37, 0.597, 7.787], [4.067, 1.054, 12.597], [8.494, 4.187, 7.481], [1.124, 5.967, 8.259], [9.398, 8.479, 6.835], [2.342, 7.92, 7.113], [1.857, 1.486, 6.746], [9.694, 3.852, 10.172], [4.55, 1.198, 9.996], [2.798, 3.967, 14.9], [7.21, 3.627, 12.014], [7.057, 4.287, 8.181], [3.418, 3.231, 11.778], [2.818, 5.676, 6.042], [5.484, 4.293, 8.526], [10.568, 2.929, 11.203], [4.62, 2.615, 6.269], [8.17, 0.663, 5.599], [8.886, 5.684, 7.065], [5.572, 8.634, 11.302], [8.915, 1.114, 15.463], [3.709, 5.842, 11.898], [1.88, 10.378, 6.514], [3.985, 8.398, 11.577], [8.176, 3.789, 10.721], [1.308, 5.818, 9.818], [4.791, 5.529, 7.732], [2.708, 1.782, 11.956], [6.473, 7.742, 12.288], [1.972, 9.331, 7.748], [1.638, 6.504, 6.793], [0.03, 3.747, 13.892], [9.658, 1.27, 12.955], [3.69, 4.566, 10.919], [9.27, 1.555, 6.464], [6.573, 7.714, 5.722], [1.922, 7.154, 10.457], [0.367, 1.914, 6.187], [4.869, 4.063, 5.536], [6.241, 2.335, 11.756], [4.868, 2.918, 7.87], [9.285, 6.987, 6.182], [3.149, 9.836, 8.74], [6.449, 5.072, 12.206], [9.59, 3.572, 8.509], [6.321, 9.27, 5.249], [5.298, 1.083, 11.448], [9.541, 9.507, 8.091], [2.151, 0.924, 10.733], [3.066, 2.214, 5.949], [2.414, 4.639, 9.946], [0.346, 6.641, 5.791], [4.397, 4.257, 19.065], [7.834, 4.351, 19.058], [9.569, 0.324, 19.528], [2.611, 0.628, 21.692], [6.134, 0.353, 19.646], [7.861, 9.72, 21.213], [6.029, 1.655, 18.078], [6.11, 7.315, 23.227], [0.852, 9.481, 19.085], [0.896, 0.372, 17.659], [0.834, 5.564, 17.728], [7.492, 9.838, 15.81], [9.61, 5.876, 21.703], [2.607, 4.502, 23.177], [7.864, 3.211, 22.8], [4.446, 5.552, 17.171], [4.362, 8.463, 22.797], [0.902, 2.982, 17.236], [0.862, 6.992, 21.411], [4.359, 1.747, 21.406], [4.361, 6.994, 21.409], [2.609, 9.752, 23.16], [4.098, 8.205, 17.407], [7.943, 9.452, 19.144], [5.95, 0.937, 15.516], [5.403, 3.702, 14.904], [0.967, 8.146, 17.379], [2.566, 8.31, 19.405], [9.609, 7.314, 23.226], [2.611, 5.875, 21.703], [-0.421, 6.508, 15.603], [0.764, 4.143, 19.132], [8.171, 8.369, 17.102], [4.383, 2.796, 17.566], [6.11, 5.878, 21.7], [2.546, 1.607, 17.847], [9.615, 2.062, 23.22], [7.672, 0.328, 17.633], [7.861, 8.466, 22.798], [7.595, 2.944, 17.323], [7.866, 4.47, 21.22], [0.865, 1.746, 21.401], [0.856, 9.718, 21.213], [6.123, 3.09, 19.45], [6.113, 9.758, 23.169], [6.611, 6.196, 14.992], [4.366, 9.719, 21.214], [9.616, 4.504, 23.178], [4.365, 9.346, 19.218], [2.611, 2.058, 23.227], [6.038, 5.607, 19.42], [5.955, 8.674, 15.682], [4.356, 4.468, 21.221], [4.36, 3.211, 22.802], [7.969, 5.697, 17.541], [6.111, 4.505, 23.171], [2.544, 6.901, 17.871], [4.259, 9.719, 15.957], [9.657, 6.874, 17.623], [9.58, 5.618, 19.547], [7.859, 6.995, 21.409], [9.613, 0.627, 21.694], [6.111, 2.064, 23.223], [0.861, 8.462, 22.798], [6.111, 0.629, 21.695], [2.613, 7.312, 23.229], [9.61, 9.756, 23.168], [7.862, 1.746, 21.407], [2.35, 6.325, 15.813], [2.621, 0.362, 19.551], [0.864, 3.21, 22.799], [0.861, 4.466, 21.218], [1.655, 1.933, 13.123], [3.139, 8.822, 14.794], [9.627, 8.289, 19.2], [4.444, 0.252, 17.808], [7.57, 6.392, 13.326], [3.931, 2.205, 14.617], [7.281, 2.719, 15.222], [0.85, 4.682, 15.633], [2.795, 5.643, 19.469], [3.011, 0.957, 15.92], [9.532, 3.114, 19.161], [0.43, 10.016, 14.564], [2.548, 3.118, 19.278], [6.192, 8.375, 19.029], [9.62, 1.592, 17.67], [1.171, 8.086, 14.9], [6.256, 7.021, 17.355], [6.012, 10.176, 11.62], [8.395, 9.593, 14.053], [1.819, 7.306, 13.027], [4.174, 5.456, 15.07]]}, "notes_on_the_results": {"known_limit": "Where our DFT code holds a lanthanide's 4f shell in the core, it uses pslibrary's PAW files with an added f projector. That projector was set by agreement with VASP, so a repeat in VASP isn't wholly independent. "}, "run_times": ["melt and quench of 2 cells with the learned potential PET-MAD, 64 runs (165 atoms): 2,279 to 7,648 s each on 4 vCPUs (AMD EPYC, Intel Xeon).", "r²SCAN relaxation in our DFT code, 127 runs (165 atoms): 363 to 1,879 s each on 16 vCPUs (AMD EPYC, Intel Xeon).", "HSE06 single point in our DFT code, 4 runs (165 atoms): 775 to 1,304 s each on 16 vCPUs (AMD EPYC, Intel Xeon)."]}